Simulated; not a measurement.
{"formula": "Sc3Hf", "space_group": "Pmm2", "property": "Bader charges", "method": {"name": "r²SCAN, with Bader's analysis of an all-electron density by linearised augmented plane waves (LAPW), on the structure that was relaxed by PAW", "program": "The DFT code, after a first analysis in the DFT code", "known_error": "LAPW is used since a first analysis by PAW showed a very flat density between the atoms. There a small change of the density can create, remove or multiply the electrons outside the atoms, and the DFT code warns that even a small error or strain can change an atom's charge by over 1 e. We give no figure for LAPW's own error, and these values are for one functional, one volume and one k-mesh, and for its default basis. A larger basis can still change or remove a faint maximum."}, "notes": ["Sites are numbered by element in the order of the structure's list, and are given only where an element's atoms differ by 0.05 e or more.", "A Bader charge is not an oxidation state: in a salt it's usually smaller, and in an alloy it also counts how the atoms share the space.", "Our own script averages the atoms' charges, and gives any maximum of the density on a bond between two like atoms of a non-metal or metalloid to those atoms.", "Electrons between the atoms, as in an electride, count as an atom's unless the density has a maximum there.", "The values leave out spin–orbit coupling.", "The remaining notes are on the crystal's structure and ground state.", "r²SCAN can give a metal moments that are too large, or that the real one lacks, and can choose the wrong order."], "caution": "The crystal's structure or ground state is in some doubt; see the notes after the results.", "values": {"mean_charges_e": {"Sc": 0.85, "Hf": -2.4}, "charges_of_unlike_sites_e": {"Sc1": 0.95, "Sc2": 0.95, "Sc3": 0.66}, "mean_basin_volumes_Å3": {"Sc": 17.0, "Hf": 43.4}, "electrons_outside_the_atoms_per_formula_unit": 0.16}, "structure": {"cell": {"a": 3.258, "b": 5.161, "c": 5.692}, "sites": [["Sc", "1a", 0, 0, 0], ["Sc", "1b", 0, 0.5, 0.3337], ["Sc", "1c", 0.5, 0, 0.511], ["Hf", "1d", 0.5, 0.5, 0.8377]], "relaxed_in": "r²SCAN", "starting_structure": "a calculated one from the Alexandria database"}, "ground_state": {"method": "r²SCAN", "program": "dft", "energy_above_hull_meV_per_atom": 44, "magnetic_order": "antiferromagnetic"}, "notes_on_the_results": {"notes": ["The density has maxima away from the nuclei, whose 0.16 electrons per formula unit belong to no atom.", "Those maxima are faint: on the way to a nearby nucleus the density falls by at most 0.088%. The charges of a formula unit's atoms add up to the electrons outside the atoms, and so depend on them too.", "Without the faint maxima, the charge of one of Sc's sites would be about 0.11 e lower, by a rough estimate that shares each maximum equally among its nearest atoms.", "No other run in this record confirms LAPW's figures.", "The LAPW run was spin-polarised, and its cell of 8 atoms ended with an absolute magnetisation of 1.94 μB, for the first analysis's 1.93. Its warning lost_moment compares with the moments that it began with.", "The remaining notes are on the crystal's structure and ground state.", "Another structure of this formula, one from Alexandria in space group Imm2, lies 6 meV per atom below the crystal."]}, "run_times": {"this_property": ["r²SCAN single point with Bader charges, 2 runs (8 atoms, 1,176 k-points, spin-polarised): 53 s to 3.2 min each on 16 vCPUs.", "r²SCAN all-electron LAPW single point with Bader charges (8 atoms, 1,176 k-points, spin-polarised): 5.5 min on 16 vCPUs (Intel Xeon).", "Together these used 2.5 vCPU-hours."]}}